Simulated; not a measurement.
{"what": "The passage of one Pt atom through monolayer 1H-TaS₂ with O in place of one S of the upper face.", "series": ["Metals through monolayer 1H-TaS₂ with O in place of one S of the upper face (the metal changes)", "Pt through openings in monolayer 1H-TaS₂ (the opening changes)", "Pt through sheets with O in place of one chalcogen of the upper face (the sheet changes)"], "method": "Plane-wave PAW DFT in our DFT code, with a smooth cutoff about 570 eV, Gaussian smearing of 0.1 eV, a dipole correction and a search for lower electronic states at each minimum and top. Structures, and every value that names no other method, are from rev-vdW-DF2 on a shifted 2×2 k-mesh, at its own lattice constant. The values of r²SCAN+rVV10, RPBE are single points at those structures, and not their own minima or saddles. RPBE has no dispersion. In our tests r²SCAN+rVV10 made cells of this sheet magnetic with no guest, which is probably false and makes that method's values noisy. Each value under energies includes the change that rev-vdW-DF2 gave on a shifted 4×4 k-mesh. The periodic cell is neutral, with one guest, and the sheet free-standing, with no substrate, metal film or field. Energies are static, with no zero-point or thermal terms, and with collinear spin and no spin–orbit coupling.", "search": "The learned potential PET-MAD-S 1.6 proposed the structures: it dropped the atom on up to ten spots of each face (or of one, where they're alike) and put it at 16 random places in the sheet, all within 2.5 Å of the defect's middle, and relaxed 14 ways through, of which 3 had their minima relaxed in DFT. The minima and tops given here were then relaxed in rev-vdW-DF2, with every atom free and the cell fixed, the tops by a climbing elastic band. The atom was also dropped into the widest channel, and straight over the potential's best landing, in rev-vdW-DF2 itself. The path is the lowest over all those hops, which may be joined through copies by symmetry. Hops that looked far lower than the highest weren't climbed. No path was tried on which the atom stays behind in place of one of the sheet's, so a lower route may exist.", "lab_check": "The barriers are unchecked, as we found no measured one for a metal's passage through a known opening. Against related measurements, mostly on supported sheets or bulk crystals, r²SCAN+rVV10 missed two of our marks. Taking a top under the free atom's energy plus 0.3 eV as passable, it gave 4 of 5 reported outcomes (3 of them inferred with DFT's help), but not the only one that was blocked, Au at bilayer silica. For K on graphene it gave a binding 46% (0.46 eV) stronger, and a height just over 7% lower, than those on graphite, against marks of 25% and 7%. It met our marks on 6 bond lengths in graphene's holes (1.2% off on average; 4 are EXAFS fits of N-doped carbon powders) and on adatoms' sites and magnetism (5 of 6 right, but not Co's site).", "known_errors": "The search can miss a lower path or minimum. A second one, with other random starts and twice the effort, moved 5 of 58 random cases' barriers by over 0.1 eV: one down by 0.4 eV (53%), and four up by 8 to 14%. Another learned potential led DFT to a barrier over 0.1 eV lower in 2 of 27 (by 4 to 5%), and to such a deeper minimum in 1 of 28 (by 7% of its binding). Cells about twice as large moved 10 barriers by 0.05 eV on average (1.5% of their mean, but 45% of the smallest), and their binding energies by up to 7%, though the cases that depend most on the k-mesh weren't among them. In 4 cases VASP, on the same structures, differed by up to 0.02 eV in the barrier (at most 8%) and up to 0.13 eV in the binding energy (29% of that one).", "definitions": "A minimum counts if the guest has pulled none of the sheet's atoms from its place and lies within 3.3 Å of the defect's axis, or else only where no other was found. A landing is the lowest such one that an atom dropped from that side relaxed into, which can lie within the sheet, or at which the proposed paths stopped at over 2.1 Å from the middle on that side, if the way from there has the same top. A barrier is the path's top over that landing, so it leaves out the energy to get away again afterwards. The binding energy is the free atom's and the empty sheet's, less that of the deepest minimum that counts, which needn't lie on the path. A height is over the sheet's middle plane, as that lies about the atom. The solid metal is fcc Pt.", "empty_sheet": {"cell": "Ta16O1S31", "unstrained_lattice_constant_A": 3.325, "faces_are_alike": false, "widest_straight_channel_radius_to_the_nuclei_A": 1.86, "cell_moment_muB": {"rev-vdW-DF2": 0.0, "r²SCAN+rVV10": 0.5, "RPBE": 0.0}, "work_function_of_the_upper_face_eV": 6.12, "about": "This is the lowest form that was found from starts near the plain cut. One whose atoms have hopped to other sites could be lower.", "largest_move_as_the_opening_relaxed_A": 0.2}, "free_atom_moment_muB": {"rev-vdW-DF2": 2.0, "r²SCAN+rVV10": 2.0, "RPBE": 2.0}, "energies": {"barrier_from_above_eV": {"rev-vdW-DF2": 2.04, "r²SCAN+rVV10": 2.11, "RPBE": 2.07}, "barrier_from_below_eV": {"rev-vdW-DF2": 2.49, "r²SCAN+rVV10": 2.66, "RPBE": 2.54}, "binding_energy_eV": {"rev-vdW-DF2": 4.63, "r²SCAN+rVV10": 4.66, "RPBE": 3.51}, "top_over_the_free_atom_eV": {"rev-vdW-DF2": -2.13, "r²SCAN+rVV10": -2.0, "RPBE": -0.96}, "top_over_the_deepest_minimum_eV": {"rev-vdW-DF2": 2.5, "r²SCAN+rVV10": 2.66, "RPBE": 2.55}, "deepest_minimum_over_the_solid_metal_eV": {"rev-vdW-DF2": 1.28}, "top_over_the_solid_metal_eV": {"rev-vdW-DF2": 3.77}, "deepest_minimum_over_an_adatom_on_the_perfect_sheet_eV": {"rev-vdW-DF2": -0.59, "r²SCAN+rVV10": -0.93, "RPBE": -0.43}, "top_over_an_adatom_on_the_perfect_sheet_eV": {"rev-vdW-DF2": 1.91, "r²SCAN+rVV10": 1.73, "RPBE": 2.12}}, "agreement": {"barrier_from_above": "The 3 functionals span 0.07 eV (3% of rev-vdW-DF2's value), and agree on the sign.", "binding_energy": "The 3 functionals span 1.15 eV (25% of rev-vdW-DF2's value), and agree on the sign.", "top_over_the_free_atom": "The 3 functionals span 1.17 eV (55% of rev-vdW-DF2's value), and agree on the sign."}, "rates": {"about": "log₁₀ of the passages a second of an atom at the upper landing, by Arrhenius's law with an assumed, and not calculated, attempt frequency of 10¹³ per second. It leaves out getting away on the far side, and the atom's leaving by easier ways.", "at_100_C": {"rev-vdW-DF2": -14.6, "r²SCAN+rVV10": -15.5, "RPBE": -15.0, "spread_in_decades": 0.9}, "at_400_C": {"rev-vdW-DF2": -2.3, "r²SCAN+rVV10": -2.8, "RPBE": -2.5, "spread_in_decades": 0.5}}, "landing_from_above": {"height_A": 1.73, "nearest_neighbours_A": {"S": [2.22, 2.28], "Ta": [2.52, 2.75, 2.98]}, "guest_hirshfeld_moment_muB": 0.0, "guest_bader_charge_e": -0.28, "sheet_bonds_opened": ["S–Ta from 2.49 to 3.74 Å"], "largest_move_of_a_sheet_atom_A": 0.92, "cell_moment_muB": {"rev-vdW-DF2": 0.0, "r²SCAN+rVV10": 0.05, "RPBE": 0.0}, "work_function_of_the_upper_face_eV": 5.81}, "landing_from_below": {"height_A": -1.61, "nearest_neighbours_A": {"S": [2.26, 2.29], "Ta": [2.48, 2.88, 2.9]}, "guest_hirshfeld_moment_muB": 0.0, "guest_bader_charge_e": -0.26, "sheet_bonds_opened": ["S–Ta from 2.51 to 3.49 Å", "S–Ta from 2.49 to 3.66 Å"], "largest_move_of_a_sheet_atom_A": 0.7, "cell_moment_muB": {"rev-vdW-DF2": 0.0, "r²SCAN+rVV10": 1.34, "RPBE": 0.0}, "work_function_of_the_upper_face_eV": 5.88}, "deepest_minimum": {"height_A": -1.61, "nearest_neighbours_A": {"S": [2.26, 2.29], "Ta": [2.48, 2.87, 2.89]}, "guest_hirshfeld_moment_muB": 0.0, "guest_bader_charge_e": -0.26, "sheet_bonds_opened": ["S–Ta from 2.51 to 3.46 Å", "S–Ta from 2.48 to 3.66 Å"], "largest_move_of_a_sheet_atom_A": 0.69, "cell_moment_muB": {"rev-vdW-DF2": 0.0, "r²SCAN+rVV10": 0.39, "RPBE": 0.0}, "work_function_of_the_upper_face_eV": 5.89}, "top_of_the_path": {"height_A": 0.82, "nearest_neighbours_A": {"S": [2.34, 2.35, 2.44], "Ta": [2.49, 2.73, 2.79]}, "guest_hirshfeld_moment_muB": 0.0, "guest_bader_charge_e": -0.28, "sheet_bonds_opened": ["O–Ta from 2.10 to 3.74 Å", "S–Ta from 2.50 to 4.22 Å", "S–Ta from 2.49 to 3.56 Å"], "sheet_bonds_made": ["S–Ta from 4.03 to 2.44 Å"], "largest_move_of_a_sheet_atom_A": 1.49, "cell_moment_muB": {"rev-vdW-DF2": 0.0, "r²SCAN+rVV10": 1.57, "RPBE": 0.0}, "work_function_of_the_upper_face_eV": 5.81, "energy_of_bending_the_sheet_alone_eV": 4.6}, "path": {"about": "From above to below, in rev-vdW-DF2, without the finer mesh. Energies count from the landing from above, and the images' include the smearing's entropy.", "steps": [{"minimum_eV": 0.0, "height_A": 1.73, "nearest_neighbours_A": {"S": [2.22, 2.28], "Ta": [2.52, 2.75, 2.98]}}, {"hop": "climbed", "top_eV": 0.46, "images_height_A": [1.73, 1.66, 1.81, 1.72, 1.47, 1.68, 1.47], "images_eV": [0.0, 0.03, 0.39, 0.21, -0.02, 0.44, -0.02], "images_cell_moment_muB": [0, 0, 0, 0, 0, 0, 0], "its_dips_relaxed": [{"minimum_eV": 0.0, "height_A": 1.47, "nearest_neighbours_A": {"O": [2.07], "S": [2.26], "Ta": [2.48, 2.73, 2.98]}}]}, {"minimum_eV": 0.0, "height_A": 1.47, "nearest_neighbours_A": {"O": [2.07], "S": [2.26], "Ta": [2.48, 2.73, 2.98]}}, {"hop": "not climbed, as it looked far lower than the highest"}, {"minimum_eV": -0.07, "height_A": 1.71, "nearest_neighbours_A": {"S": [2.23, 2.29], "Ta": [2.52, 2.74, 2.99]}}, {"hop": "climbed", "top_eV": 2.08, "images_height_A": [1.71, 1.71, 1.73, 1.64, 1.42, 0.82, 0.19, -0.11, -0.36], "images_eV": [-0.08, -0.08, 0.86, 1.18, 1.6, 2.06, 1.31, 0.79, 0.41], "images_cell_moment_muB": [0, 0, 0, 0, 0, 0, 0, 0, 0]}, {"minimum_eV": 0.41, "height_A": -0.36, "nearest_neighbours_A": {"S": [2.34, 2.4, 2.4, 2.43, 2.57], "Ta": [2.73, 2.89, 2.92]}}, {"hop": "not climbed, as it looked far lower than the highest"}, {"minimum_eV": -0.43, "height_A": -1.61, "nearest_neighbours_A": {"S": [2.26, 2.29], "Ta": [2.48, 2.88, 2.9]}}], "crosses_this_far_from_the_axis_A": 2.7, "higher_paths_tops_eV": [2.11, 2.27]}, "structures": {"about": "Cartesian positions in Å, from rev-vdW-DF2, of the guest and of 24 of the sheet's atoms about its way.", "cell": [[13.302, 0.0, 0.0], [-6.651, 11.52, 0.0], [0.0, 0.0, 17.0]], "empty": ["Ta -1.56 0.92 -0.04", "O 0.02 -0.03 0.97", "S 0.00 0.00 -1.77", "S -1.64 2.83 1.54", "S -1.69 2.88 -1.56", "Ta 1.69 -4.79 0.03", "Ta -0.03 -1.82 -0.04", "S 1.62 -2.82 1.55", "S 1.64 -2.88 -1.55", "Ta 1.55 0.95 -0.03", "S 3.25 0.01 1.54", "S 3.32 0.02 -1.54", "S 1.65 2.83 1.56", "S 1.69 2.87 -1.58", "Ta 3.33 -1.94 -0.01", "S 4.98 -2.88 1.57", "S -3.26 0.00 1.53", "S -3.33 0.02 -1.54", "Ta -1.70 -4.79 0.02", "S 0.00 -5.74 1.58", "S 0.00 -5.76 -1.51", "Ta -3.29 -1.94 -0.02", "S -1.62 -2.84 1.56", "S -1.64 -2.90 -1.58"], "landing_from_above": ["Pt -2.33 -1.13 1.84", "Ta -1.49 0.96 0.26", "O 0.16 0.03 1.11", "S -0.11 -0.02 -1.60", "S -1.54 3.00 1.63", "S -1.72 2.79 -1.46", "Ta 1.68 -4.76 0.00", "Ta 0.02 -1.79 0.14", "S 1.70 -2.84 1.62", "S 1.60 -2.84 -1.51", "Ta 1.61 0.96 -0.05", "S 3.30 0.02 1.51", "S 3.31 -0.01 -1.57", "S 1.70 2.86 1.52", "S 1.66 2.82 -1.66", "Ta 3.32 -1.92 -0.01", "S 5.00 -2.86 1.55", "S -3.47 0.77 1.99", "S -3.33 -0.02 -1.18", "Ta -1.74 -4.92 -0.11", "S -0.01 -5.80 1.48", "S 0.05 -5.76 -1.60", "Ta -3.32 -2.26 -0.19", "S -1.43 -3.22 1.66", "S -1.54 -2.92 -1.59"], "landing_from_below": ["Pt 0.83 -1.47 -1.68", "Ta -1.71 1.04 -0.04", "O -0.09 0.08 0.85", "S -0.18 0.56 -2.02", "S -1.59 2.87 1.57", "S -1.72 2.97 -1.54", "Ta 1.68 -4.99 0.02", "Ta -0.22 -1.81 0.54", "S 1.68 -2.92 1.38", "S 2.07 -3.35 -1.85", "Ta 1.62 0.96 -0.36", "S 3.16 -0.05 1.33", "S 3.46 0.11 -1.81", "S 1.62 2.70 1.44", "S 1.72 3.00 -1.67", "Ta 3.36 -1.88 -0.32", "S 4.87 -2.84 1.43", "S -3.28 0.04 1.65", "S -3.35 -0.03 -1.51", "Ta -1.67 -4.84 0.17", "S 0.02 -5.78 1.68", "S -0.06 -5.77 -1.48", "Ta -3.35 -1.88 0.14", "S -1.82 -2.97 1.87", "S -1.59 -2.86 -1.28"], "deepest_minimum": ["Pt -0.83 1.47 -1.69", "Ta -1.67 0.70 0.52", "O 0.04 -0.10 0.85", "S 0.39 -0.44 -2.02", "S -1.70 2.90 1.38", "S -1.87 3.48 -1.84", "Ta 1.61 -4.83 0.09", "Ta 0.04 -1.99 -0.04", "S 1.68 -2.82 1.56", "S 1.70 -2.97 -1.53", "Ta 1.65 0.94 -0.36", "S 3.15 0.04 1.44", "S 3.46 -0.01 -1.67", "S 1.53 2.76 1.35", "S 1.83 2.95 -1.82", "Ta 3.38 -1.90 -0.03", "S 4.98 -2.89 1.57", "S -3.48 -0.09 1.85", "S -3.28 0.05 -1.29", "Ta -1.68 -4.78 0.10", "S -0.03 -5.75 1.69", "S -0.03 -5.75 -1.49", "Ta -3.27 -1.96 0.13", "S -1.60 -2.87 1.66", "S -1.69 -2.90 -1.52"], "top_of_the_path": ["Pt 0.21 -3.12 1.16", "Ta -2.09 1.19 -1.01", "O 0.38 0.21 1.62", "S -0.03 0.00 -1.29", "S -1.55 2.64 1.05", "S -1.60 3.19 -2.08", "Ta 1.86 -5.08 0.24", "Ta -0.86 -0.90 0.79", "S 2.33 -3.30 2.12", "S 1.58 -2.91 -0.84", "Ta 1.68 0.99 0.29", "S 3.39 0.04 1.79", "S 3.20 -0.11 -1.30", "S 1.66 3.00 1.57", "S 1.73 2.73 -1.55", "Ta 3.47 -1.96 0.37", "S 5.22 -3.02 1.65", "S -3.07 0.07 1.10", "S -3.65 -0.15 -2.10", "Ta -1.71 -4.79 0.03", "S -0.01 -5.79 1.68", "S 0.06 -5.68 -1.45", "Ta -3.59 -2.00 -0.25", "S -2.04 -2.86 1.82", "S -1.67 -2.73 -1.39"]}, "run_times": ["relaxation with rev-vdW-DF2 in our DFT code (3 atoms): 9 s on 8 vCPUs (AMD EPYC).", "starting structures, relaxed by the learned potential PET-MAD-S 1.6 (48 atoms): 43 s on 4 vCPUs (AMD EPYC).", "rev-vdW-DF2 relaxations in our DFT code, with searches for lower electronic states, 30 runs (48 to 49 atoms): 152 to 673 s each on 16 vCPUs (AMD EPYC, Intel Xeon).", "a search for resting places and paths, by the learned potential PET-MAD-S 1.6 (49 atoms): 712 s on 8 vCPUs (Intel Xeon).", "rev-vdW-DF2 climbing elastic band in our DFT code, with a search for lower electronic states at its top, 7 runs (49 atoms): 421 to 1,266 s each on 16 vCPUs (AMD EPYC).", "single points in our DFT code, with searches for lower electronic states, by rev-vdW-DF2, r²SCAN+rVV10, RPBE, 6 runs (1 to 49 atoms): 348 to 3,344 s each on 16 vCPUs (AMD EPYC, Intel Xeon).", "single points in our DFT code, with searches for lower electronic states, by rev-vdW-DF2 (48 atoms): 271 s on 16 vCPUs (AMD EPYC).", "rev-vdW-DF2 relaxation of the solid metal in our DFT code (1 atoms): 13 s on 8 vCPUs (AMD EPYC)."]}